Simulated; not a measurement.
{"formula": "MnAlCr2Se6", "space_group": "R3", "property": "lattice thermal conductivity", "of": {"temperature_K": 600}, "method": {"name": "the phonons' Boltzmann equation with three-phonon, four-phonon and isotope scattering but none by electrons or spins, and wave-like tunnelling between branches, on forces from r²SCAN", "program": "The DFT code, phono3py 4.13 and FourPhonon 1.3, with our own scripts for the force constants", "known_error": "In our test on six metals, against the lattice's part in published calculations that have the electrons' scattering, three came within 15% and three were about 2 to 4 times too high, and four carbides and nitrides that we checked for their high values were 4 to 9 times too high."}, "notes": ["The crystal is taken as perfectly ordered, and any mixing of its elements on one kind of site, as in a solid solution, would usually lower the conductivity, and greatly if their masses differ widely.", "The conductivity is a mean over directions, for the perfect lattice as it is at 0 K, whether or not that survives to this temperature.", "The force constants were fitted to the forces in 142 randomly displaced supercells, without the long-range forces of Born charges, which need a gap.", "The forces are those of the ferromagnetic state that was calculated, at 0 K. Heat that the spins carry is left out, and so is their scattering of phonons. That scattering would lower the lattice's part, above all where the spins are disordered.", "In r²SCAN the crystal has no gap, or one of under 0.1 eV. Heat that electrons carry, which is most of a good metal's, is left out, and so is their scattering of phonons. In our test, InAs, InSb and black phosphorus, whose calculated gaps are under 0.1 eV, came within 13% of their measured conductivities. Cu, TiC and θ-TaN came within 15% of the lattice's part in published calculations that have that scattering, but W was 4 times as high. Al was about 2 to 3.5 times as high as published even without it. TiN, HfN, TaC and NbC, which were checked for their high values, were 4 to 9 times as high as published lattice parts.", "The strongest bonds set the cubic forces' share, which says little of a loosely held atom.", "The carriers' medians are weighted by the heat that each mode carries, and that of the free path needn't be the product of the other two. These medians follow whichever modes still carry the heat, so more scattering can raise them.", "Branches are counted from the lowest at each wavevector.", "The phonons' mesh has 1,089 wavevectors, and a listed mode's share of the heat is that of all its equivalent wavevectors together. The modes nearest Γ also stand for the longer waves that the mesh misses, so their shares, and those of the lowest frequencies, depend on the mesh.", "Tunnelling between branches is in the conductivity, and is left out of the shares of the heat and of the medians.", "An element's sites are numbered in the order in which the structure lists them.", "The heat capacity and the diffusivity too are the vibrations' alone.", "The supercells' electrons are smeared by 0.2 eV, which weakens any anomaly that comes from the Fermi surface.", "Wavevectors q are in the reciprocal axes of the conventional cell.", "The remaining notes are on the crystal's structure and ground state.", "Without a U, r²SCAN can turn an insulating sulfide or selenide with moments into a metal, as r²SCAN did GaV₄S₈ in our tests, though most such metals had no gap in HSE06 either.", "r²SCAN can give a metal moments that are too large, or that the real one lacks, and can choose the wrong order."], "caution": "The crystal's structure or ground state is in some doubt; see the notes after the results.", "structure": {"cell": {"a": 6.416, "c": 17.237}, "sites": [["Mn", "3a", 0, 0, 0], ["Al", "3a", 0, 0, 0.4972], ["Cr", "3a", 0, 0, 0.1917], ["Cr", "3a", 0, 0, 0.6899], ["Se", "9b", 0.0267, 0.669, 0.2615], ["Se", "9b", 0.0229, 0.3536, 0.7635]], "relaxed_in": "r²SCAN", "starting_structure": "a calculated one from the Alexandria database"}, "values": {"conductivity_W_per_m_K": 2.3, "conductivity_by_axis_W_per_m_K": {"a": 2.1, "b": 2.1, "c": 2.7}, "isotopically_pure_conductivity_W_per_m_K": 2.3, "conductivity_in_100_nm_grains_W_per_m_K": 1.9, "conductivity_by_axis_within_one_100_nm_grain_W_per_m_K": {"a": 1.7, "b": 1.7, "c": 2.1}, "frequency_below_which_heat_is_carried_in_100_nm_grains_cm-1": {"50%": 61, "90%": 122}, "percent_of_heat_by_the_lowest_three_branches_in_100_nm_grains": 79, "lattice_thermal_diffusivity_mm2_per_s": 1.2, "isochoric_heat_capacity_MJ_per_m3_K": 1.99, "heat_carriers": {"median_free_path_nm": 17, "median_speed_km_per_s": 2.4, "median_lifetime_ps": 6.0, "percent_of_heat_capacity_that_carries_half_the_heat": 1.3}, "frequency_below_which_heat_is_carried_cm-1": {"50%": 55, "90%": 111}, "percent_of_heat_by_frequency_cm-1": {"0 to 20": 4, "20 to 40": 27, "40 to 60": 25, "60 to 80": 24, "80 to 100": 8, "100 to 120": 4, "120 to 140": 2, "140 to 160": 3, "over 160": 3}, "percent_of_heat_by_branch": {"1": 29, "2": 25, "3": 29, "4": 3, "5": 1, "6": 1, "7 to 30": 11}, "modes_that_carry_the_most_heat": [{"branch": 3, "at": "q = (1/11, 0, 0)", "equivalent_wavevectors": 6, "frequency_cm-1": 26, "speed_km_per_s": 4.8, "lifetime_ps": 26, "percent_of_heat": 5.2}, {"branch": 3, "at": "q = (0, 0, 1/3)", "equivalent_wavevectors": 2, "frequency_cm-1": 30, "speed_km_per_s": 4.6, "lifetime_ps": 46, "percent_of_heat": 3.9}, {"branch": 1, "at": "q = (1/11, 0, 1/3)", "equivalent_wavevectors": 6, "frequency_cm-1": 21, "speed_km_per_s": 2.5, "lifetime_ps": 49, "percent_of_heat": 2.7}, {"branch": 3, "at": "q = (1/11, 1/11, 0)", "equivalent_wavevectors": 6, "frequency_cm-1": 45, "speed_km_per_s": 4.6, "lifetime_ps": 12, "percent_of_heat": 1.8}, {"branch": 3, "at": "q = (1/11, 0, 1/3)", "equivalent_wavevectors": 6, "frequency_cm-1": 40, "speed_km_per_s": 4.5, "lifetime_ps": 9.8, "percent_of_heat": 1.8}, {"branch": 2, "at": "q = (0, 1/11, 1/3)", "equivalent_wavevectors": 6, "frequency_cm-1": 21, "speed_km_per_s": 2.5, "lifetime_ps": 28, "percent_of_heat": 1.6}, {"branch": 3, "at": "q = (0, 1/11, 1/3)", "equivalent_wavevectors": 6, "frequency_cm-1": 41, "speed_km_per_s": 4.6, "lifetime_ps": 8.4, "percent_of_heat": 1.6}, {"branch": 2, "at": "q = (1/11, 0, 0)", "equivalent_wavevectors": 6, "frequency_cm-1": 15, "speed_km_per_s": 2.8, "lifetime_ps": 23, "percent_of_heat": 1.6}], "heat_capacity_weighted_anharmonic_linewidth_percent_of_frequency": 3.7, "cubic_forces_at_classical_thermal_displacements_percent_of_harmonic": 27, "four_phonon_percent_of_heat_carrying_phonons_scattering": 8, "tunnelling_percent_of_conductivity": 12}, "ground_state": {"method": "r²SCAN", "program": "dft", "energy_above_hull_meV_per_atom": 93, "magnetic_order": "ferromagnetic"}, "notes_on_the_results": {"notes": ["The conductivity would be 8% higher without four-phonon scattering, and unchanged in the relaxation-time approximation.", "Our own correction for the longest sound waves, which phono3py's mesh samples poorly, gives 9% of the conductivity.", "The grains' walls are taken to scatter every phonon. The conductivity in grains includes 0.28 W/(m K) of tunnelling, which was calculated again with the walls' scattering added to the modes' widths. The values by axis within one grain include tunnelling.", "Tunnelling isn't calculated again for the mean values without four-phonon scattering and with one isotope of each element, but is held at 0.28 W/(m K).", "By the fitted force constants, the lowest optical mode at Γ is 101 cm⁻¹, with 92% of its kinetic energy on Se (54% on Se2 and 38% on Se1); and the lowest mode of the waves that double the cell, at q = (0, 1/2, 1), is 61 cm⁻¹, with 74% of its kinetic energy on Se (38% on Se1 and 36% on Se2) and 14% on Cr. A mode can be low because its atoms are heavy, so these shares needn't show which atom is held most loosely.", "A separate calculation of its harmonic spectrum, by frozen waves, found no imaginary mode at its own wavevectors.", "The remaining notes are on the crystal's structure and ground state.", "The Mn ions lie on a symmetry axis and, by a rough count from the net moment, may have their d level partly filled, and no run started from a Jahn–Teller distortion that alternates from ion to ion. So r²SCAN could have missed a gap that needs such a distortion, or an order of the orbitals or charges."]}, "run_times": {"this_property": ["Drawing of randomly displaced supercells: 2 s on 4 vCPUs (AMD EPYC).", "r²SCAN single point, 146 runs (spin-polarised): from 22 s (30 atoms, 36 k-points) to 3.7 min (50 atoms, 24 k-points) on 16 vCPUs, summing to 2.4 h.", "phono3py and FourPhonon, phonon Boltzmann transport with three-phonon scattering and randomly sampled four-phonon processes, after a fit of force constants to given forces (10 atoms, 1,089 three-phonon q-points): 4.3 min on 16 vCPUs (AMD EPYC).", "Together these used 40 vCPU-hours."]}}